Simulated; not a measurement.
{"formula": "La2Mg3Zn2", "space_group": "C2/m", "property": "electric field gradients and quadrupole couplings", "method": {"name": "r²SCAN", "program": "dft", "known_error": "In our tests on 74 crystals, 83 quadrupole couplings of various elements lay typically 10% from the measured ones, and within 25% four times in five, though small ones can be far off."}, "notes": ["The gradients are for atoms at rest. Vzz is the tensor's principal value of largest size. A coupling is the size of eQVzz/h, for the isotope's tabulated quadrupole moment Q (Stone, IAEA, INDC(NDS)-0833, 2021). A site's number counts its element's sites in the structure's order."], "caution": "Some of these results are doubtful; see the notes after them.", "values": {"sites": {"La": {"Vzz_1e21_V_per_m2": -6.44, "asymmetry": 0.64, "Vzz_axis": "along b", "isotope": "139La", "quadrupole_coupling_size_MHz": 32.1, "highest_NQR_line_MHz": 6.58}, "Mg1": {"Vzz_1e21_V_per_m2": -1.48, "asymmetry": 0.6, "isotope": "25Mg", "quadrupole_coupling_size_MHz": 7.14, "highest_NQR_line_MHz": 2.02}, "Mg2": {"Vzz_1e21_V_per_m2": 0.57, "asymmetry": 0.11, "isotope": "25Mg", "quadrupole_coupling_size_MHz": 2.76, "highest_NQR_line_MHz": 0.826}, "Zn": {"Vzz_1e21_V_per_m2": 4.18, "asymmetry": 0.21, "isotope": "67Zn", "quadrupole_coupling_size_MHz": 12.3, "highest_NQR_line_MHz": 3.67}}}, "structure": {"cell": {"a": 10.046, "b": 4.763, "c": 7.454, "beta": 95.23}, "sites": [["La", "4i", 0.3576, 0, 0.6549], ["Mg", "2a", 0, 0, 0], ["Mg", "4i", 0.3295, 0, 0.1379], ["Zn", "4i", 0.0581, 0, 0.6525]], "relaxed_in": "r²SCAN", "starting_structure": "a calculated one from the Alexandria database"}, "ground_state": {"method": "r²SCAN", "program": "dft", "energy_above_hull_meV_per_atom": 53, "magnetic_order": "none"}, "notes_on_the_results": {"notes": ["At Mg1, Mg2 and Zn, a coarser mesh of k-points may change the gradient by up to a quarter, or by 0.04 × 10²¹ V/m² where it is small."]}, "run_times": {"this_property": ["r²SCAN single point with electric field gradients, 2 runs (7 atoms): 14 s (1,120 k-points) and 37 s (2,304 k-points) on 16 vCPUs (AMD EPYC)."]}}